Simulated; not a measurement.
{"formula": "C12H8BrF3N2O3", "space_group": "P-1", "property": "spin–orbit splittings at the band edges", "method": {"name": "r²SCAN with spin–orbit coupling", "program": "dft", "known_error": "In our tests on 11 semiconductors with no atom heavier than tellurium, r²SCAN's split-off energies were typically 5% under the measured ones (in Carrier and Wei, arXiv:cond-mat/0403409), while its gaps are usually too narrow, and its spin splittings have had only one test against measurement (Sakano et al., arXiv:1205.3005)."}, "notes": ["The bands, and so the gap, were made self-consistent with spin–orbit coupling, with no atom moved.", "The crystal has an inversion, which with time reversal keeps every level twofold, so no band's spins are split.", "Coordinates of k are in the reciprocal axes of the conventional cell.", "The remaining notes are on the crystal's structure and ground state.", "In a crystal of molecules, the gap in r²SCAN+rVV10 was typically 35 to 45% narrower than by G₀W₀ in our tests."], "structure": {"cell": {"a": 6.659, "b": 9.276, "c": 10.258, "alpha": 102.37, "beta": 91.35, "gamma": 104.09}, "sites": [["C", "2i", 0.0171, 0.4158, 0.1623], ["C", "2i", 0.1399, 0.7361, 0.8604], ["C", "2i", 0.2141, 0.9168, 0.2705], ["C", "2i", 0.2282, 0.9241, 0.5235], ["C", "2i", 0.2349, 0.9558, 0.0362], ["C", "2i", 0.2377, 0.9818, 0.4073], ["C", "2i", 0.2489, 0.014, 0.1846], ["C", "2i", 0.2714, 0.0451, 0.6345], ["C", "2i", 0.3067, 0.1808, 0.5884], ["C", "2i", 0.3177, 0.2278, 0.3554], ["C", "2i", 0.3516, 0.3363, 0.6606], ["C", "2i", 0.3864, 0.365, 0.815], ["H", "2i", 0.0292, 0.5104, 0.8957], ["H", "2i", 0.0293, 0.4725, 0.2682], ["H", "2i", 0.0894, 0.8125, 0.8073], ["H", "2i", 0.1688, 0.3999, 0.1353], ["H", "2i", 0.1731, 0.7943, 0.2347], ["H", "2i", 0.294, 0.7267, 0.8319], ["H", "2i", 0.2772, 0.0388, 0.7388], ["H", "2i", 0.3598, 0.35, 0.3939], ["O", "2i", 0.159, 0.8053, 0.0024], ["O", "2i", 0.2857, 0.0372, 0.9583], ["O", "2i", 0.3645, 0.4467, 0.6109], ["N", "2i", 0.2864, 0.1399, 0.4488], ["N", "2i", 0.3019, 0.1685, 0.228], ["Br", "2i", 0.1748, 0.7154, 0.5194], ["F", "2i", 0.2143, 0.2995, 0.8674], ["F", "2i", 0.4358, 0.514, 0.8694], ["F", "2i", 0.4588, 0.692, 0.1494]], "relaxed_in": "r²SCAN+rVV10", "starting_structure": "a measured one from the Crystallography Open Database"}, "values": {"r²SCAN_gap_without_the_coupling_eV": 2.4, "r²SCAN_gap_with_the_coupling_eV": 2.4, "valence_top_at": "near k = (−0.54, 0.29, 0.38)", "conduction_bottom_at": "zone-boundary point k = (0, 0.5, 0)", "valence_spin_splitting_meV": 0, "valence_spin_splitting_coefficient_α_eV_Å": 0, "conduction_spin_splitting_meV": 0, "conduction_spin_splitting_coefficient_α_eV_Å": 0}, "ground_state": {"method": "r²SCAN+rVV10", "program": "dft", "energy_above_hull_meV_per_atom": 308, "magnetic_order": "none"}, "notes_on_the_results": {"notes": ["Without the coupling, neither edge is a threefold level that lies clear of the other bands, so no split-off energy is given."]}, "run_times": {"this_property": ["r²SCAN single point, 2 runs (58 atoms): 13 s (16 k-points) and 13 s (72 k-points) on 16 vCPUs.", "r²SCAN single point with band energies, 3 runs (58 atoms, 16 k-points): from 8 s (bands at 15 k-points) to 25 s (bands at 81 k-points) on 16 vCPUs, summing to 52 s.", "r²SCAN+SOC single point with band energies (58 atoms, 16 k-points, with a search for the band edges over many further k-points): 18 s on 16 vCPUs (AMD EPYC).", "Together these used 26 vCPU-minutes."]}}